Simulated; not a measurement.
{"formula": "La2Ir4AuAs3", "space_group": "P-4m2", "property": "plasma frequency and Fermi velocity", "method": {"name": "r²SCAN", "program": "The DFT code and BoltzTraP2 26.3.1", "known_error": "In our tests on 28 metals, its plasma frequencies missed the measured ones by 13% in the median and were mostly too high, most of all in the magnets Fe and FeSn, at 1.7 and 2.6 times the measured."}, "notes": ["BoltzTraP2 interpolated the bands from 276 irreducible k-points. The sums over the Fermi surface are at 300 K, without spin–orbit coupling. The plasma frequency is Drude's, unscreened. All electrons are taken to have one mean free path λ, which isn't calculated. Correlations that make electrons heavier are left out."], "values": {"plasma_frequency_eV": 3.02, "rms_fermi_velocity_1e5_m_per_s": 4.83, "resistivity_times_mean_free_path_1e-16_ohm_m2": 26.6, "lowest_plasma_frequency_eV": 2.31, "highest_plasma_frequency_eV": 3.31, "resistivity_times_mean_free_path_along_best_axis_1e-16_ohm_m2": 21.8, "resistivity_times_mean_free_path_along_worst_axis_1e-16_ohm_m2": 47.2}, "structure": {"cell": {"a": 4.245, "c": 10.563}, "sites": [["La", "2g", 0, 0.5, 0.255], ["Ir", "1a", 0, 0, 0], ["Ir", "1b", 0.5, 0.5, 0], ["Ir", "2g", 0, 0.5, 0.6456], ["Au", "1c", 0.5, 0.5, 0.5], ["As", "1d", 0, 0, 0.5], ["As", "2g", 0, 0.5, 0.8688]], "relaxed_in": "r²SCAN", "starting_structure": "a calculated one from the Alexandria database"}, "ground_state": {"method": "r²SCAN", "program": "dft", "energy_above_hull_meV_per_atom": 103, "magnetic_order": "none"}, "notes_on_the_results": {"notes": ["The plasma frequency is 3.31 eV in the ab plane and 2.31 along c, with a root mean square of 3.02. On their own k-mesh, these sums have 0.28 states per eV and atom at the Fermi level.", "The resistivity times λ is 21.8 × 10⁻¹⁶ Ω m² in the ab plane and 47.2 along c, with a harmonic mean of 26.6."]}, "run_times": {"this_property": ["r²SCAN single point with band energies (10 atoms, 256 k-points, bands at 50 k-points): 34 s on 4 vCPUs (Intel Xeon).", "r²SCAN single point with band energies, 4 runs (10 atoms, 256 k-points): from 30 s (bands at 320 k-points) to 39 s (bands at 276 k-points) on 16 vCPUs, summing to 2.4 min.", "BoltzTraP2, band interpolation and Boltzmann transport, 3 runs (10 atoms, 8 bands): from 5 s (126 irreducible k-points) to 8 s (276 irreducible k-points) on 4 vCPUs (AMD EPYC), summing to 20 s.", "Together these used 41 vCPU-minutes."]}}